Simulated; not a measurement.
{"formula": "VMnNi6", "space_group": "P4/mmm", "property": "magnetic ground state among collinear orders", "method": {"name": "r²SCAN", "program": "dft", "known_error": "On metals of V to Ni other than oxides and halides in our tests, it told rightly whether a magnet has a net moment or is an antiferromagnet in 82 of 96, made strong magnets' net moments 14% too large on average, and gave moments to 13 of 22 that have no magnetic order. Its competing phases and elements may have used any of our builds. Put on one zero, their energies agreed within 0.13 meV per atom in nine of ten, but about one magnetic run in fifty ended in another state."}, "notes": ["The moments are spins alone, and a site's is that within a sphere whose radius is about 0.4 of its atom's shortest bond.", "A label such as Ni1 counts that element's sites, in the structure's order.", "Moments that are too large can reverse the polarisation's sign, as they do in iron.", "In our tests r²SCAN made most magnetic metals' net moments too large, a few by over half. A weak moment can be several times too large, and even a large one may not be real."], "caution": "Some of these results are doubtful; see the notes after them.", "values": {"magnetic_order": "ferromagnetic", "kind_of_order_is_decided_in_this_method": true, "net_moment_μB_per_formula_unit": 5.2, "magnetisation_T": 0.69, "site_moments_μB": {"V": -0.17, "Mn": 3.71, "Ni1": 0.11, "Ni2": 0.55, "Ni3": 0.29}, "spin_polarisation_at_fermi_level_percent": -51, "list_of_orders": [{"order": "parallel spins", "energy_meV_per_magnetic_atom": 0}, {"order": "spins opposed in none of the Mn–Mn pairs at 3.53 Å and 1/6 at 7.07 Å", "energy_meV_per_magnetic_atom": 3.6}, {"order": "spins opposed in none of the Mn–Mn pairs at 3.53 Å and 1/3 at 7.07 Å", "energy_meV_per_magnetic_atom": 7.6}, {"order": "spins opposed in all of the Mn–Mn pairs at 3.53 Å and none at 7.07 Å", "energy_meV_per_magnetic_atom": 86}]}, "structure": {"cell": {"a": 3.535, "c": 7.057}, "sites": [["V", "1a", 0, 0, 0], ["Mn", "1b", 0, 0, 0.5], ["Ni", "1c", 0.5, 0.5, 0], ["Ni", "1d", 0.5, 0.5, 0.5], ["Ni", "4i", 0, 0.5, 0.2426]], "relaxed_in": "r²SCAN", "starting_structure": "a calculated one from the Alexandria database"}, "ground_state": {"method": "r²SCAN", "program": "dft", "energy_above_hull_meV_per_atom": 10}, "notes_on_the_results": {"notes": ["By their coarse meshes of k-points, the list's energies can be several meV off.", "The polarisation is averaged over about 0.1 eV, and is negative since it favours the minority spin.", "This is the lowest state found from eight collinear starts. The list's distances and energies, per magnetic atom, are from rougher runs with fewer k-points, on the structure relaxed from parallel spins. With the two compared states relaxed and with the full k-points, the best other state of short period (spins opposed in none of the pairs at 3.53 Å and 1/3 at 7.07 Å) lies 8.7 meV per magnetic atom higher. An order that turns over less often, as with two layers up and two down, or unevenly, as with one spin in four, lies closer to parallel spins, at +4.4 meV per magnetic atom with the full k-points, but isn't counted as the best other state. The list leaves out further states, from +90 up. The atoms that count as magnetic here are all of the Mn and 1/6 of the Ni."]}}